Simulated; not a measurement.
{"material": "amorphous Tm₀.₈Si₀.₂O₁.₃₇N₀.₁₅ on 4H-SiC", "family": "amorphous insulators on GaN and silicon carbide", "design": {"channel": "4H-SiC", "host": "Tm", "guest": "Si", "share": 0.2, "nitrogen": 0.1}, "what": "one cell of amorphous Tm₀.₈Si₀.₂O₁.₃₇N₀.₁₅", "formula": "Tm32N6O55Si8", "method": "Quenched from the melt with the learned potential PET-MAD, which also gave the vibrations, and relaxed with its cell in r²SCAN (our DFT code). The gap with vibrations is from one snapshot, so its difference from the gap at rest is noisy. A gap is at Γ. It passes over one filled level for every 20 anions, and up to as many empty ones that are spread over fewer than ten atoms. The optical permittivity is from r²SCAN in VASP.", "check_against_measurements": {"summary": "Barriers for holes were compared with 18 photoemission values from three groups, mostly of simple oxides on GaN. A change of insulator within one group's values was 0.63 eV off, against 1.03 eV for predicting no change, but among the metal oxides alone it was hardly better than predicting no change. Barriers for electrons failed the same check (1.6 eV off, no better than no change), and oxynitrides, the interface's own dipole and the other properties are unchecked.", "properties": {"barrier for holes": {"bar": "missed, with an error in a change of 0.63 eV, where 0.5 was allowed and predicting no change gives 1.03", "least_change_taken_as_resolved": "0.65 eV"}}, "failed": {"barrier for electrons": "an error in a change of 1.63 eV, against a bar of 0.50 and 1.60 for predicting no change"}}, "known_limit": "Against 12 measured cases on GaN and SiC, ten of this method's conduction edges were within about 0.8 eV, as often high as low. MgO's was about 3 eV too low, and that of an oxide of Al and Ti 1.5 eV too high. So a change in the barrier for electrons between insulators was no better than predicting none. Where our DFT code holds a lanthanide's 4f shell in the core, it uses pslibrary's PAW files with an added f projector. That projector was set by agreement with VASP, so a repeat in VASP isn't wholly independent.", "caveats": ["The learned potential treated Tm as Lu. DFT has Tm with its 4f shell in the core, so the edges leave out any 4f levels.", "By our own rule, a cell is partly crystallised if its cations' strongest Bragg peak is over half a perfect crystal's. Glassy ones have 0.15 to 0.4 of it, and some lie between.", "The hybrid's gaps of these glasses can miss those of real films by about 2 eV either way. Silica's is 9.9 eV against a measured 8.9 (Afanas'ev and Stesmans, 2000), and MgO's barriers on GaN are 2.3 eV for holes and 0.1 for electrons, against a measured 1.2 and 2.8 (Supardan and colleagues, 2019)."], "quench_ps": 14.4, "partly_crystallised": false, "density_g_cm3": 7.527, "optical_permittivity_zz": 3.446, "gap_ev": {"r2scan": 3.686, "hse06": 4.557, "dielectric_dependent_pbe0": 5.62, "dielectric_dependent_pbe0_with_vibrations": 5.176}, "cations": {"Si": {"anions_around": 4.0, "median_bond_angstrom": 1.644}, "Tm": {"anions_around": 6.219, "median_bond_angstrom": 2.247}}, "largest_force_left_ev_angstrom": 0.236, "structure_from_learned_potential": {"lattice_angstrom": [[11.319, 0.0, 0.0], [0.0, 11.319, 0.0], [0.0, 0.0, 11.319]], "sites_fractional": [["O", 0.6725, 0.0091, 0.7321], ["Tm", 0.493, 0.2829, 0.5518], ["Tm", 0.3429, 0.8696, 0.9705], ["O", 0.0561, 0.6959, 0.689], ["Si", 0.6172, 0.9337, 0.8398], ["O", 0.2273, 0.8584, 0.6483], ["O", 0.8, 0.4999, 0.3541], ["Si", 0.6404, 0.7048, 0.7241], ["O", 0.2882, 0.1411, 0.1758], ["O", 0.8508, 0.1509, 0.6102], ["Tm", 0.4741, 0.5285, 0.368], ["O", 0.601, 0.6395, 0.4255], ["O", 0.6852, 0.6168, 0.0108], ["O", 0.8262, 0.2235, 0.8715], ["Tm", 0.1577, 0.0392, 0.6842], ["Tm", 0.9913, 0.5852, 0.009], ["O", 0.0583, 0.3058, 0.017], ["O", 0.397, 0.4543, 0.5472], ["Tm", 0.6457, 0.2073, 0.8701], ["O", 0.9304, 0.6983, 0.3871], ["N", 0.4048, 0.562, 0.9009], ["Tm", 0.3815, 0.1499, 0.8276], ["N", 0.6685, 0.3512, 0.0003], ["Tm", 0.7196, 0.5333, 0.1851], ["N", 0.0673, 0.1102, 0.5173], ["O", 0.8311, 0.279, 0.4033], ["O", 0.5599, 0.1781, 0.2241], ["O", 0.5229, 0.2611, 0.7384], ["O", 0.0881, 0.365, 0.4173], ["O", 0.9159, 0.9234, 0.1414], ["Tm", 0.7249, 0.488, 0.8845], ["Tm", 0.485, 0.6307, 0.0756], ["Tm", 0.4081, 0.9028, 0.6358], ["O", 0.0509, 0.117, 0.2171], ["O", 0.6765, 0.9625, 0.2512], ["O", 0.4248, 0.9592, 0.2165], ["O", 0.352, 0.2282, 0.4323], ["Tm", 0.9213, 0.7969, 0.7423], ["O", 0.9978, 0.0668, 0.9975], ["Tm", 0.1658, 0.1828, 0.3664], ["Tm", 0.9806, 0.3056, 0.5696], ["O", 0.104, 0.4144, 0.6591], ["O", 0.029, 0.936, 0.8078], ["O", 0.9019, 0.9403, 0.6126], ["Tm", 0.8764, 0.3118, 0.0325], ["Si", 0.9311, 0.0576, 0.5289], ["N", 0.5323, 0.48, 0.1932], ["Tm", 0.4336, 0.5577, 0.7121], ["Tm", 0.1718, 0.1609, 0.0252], ["Si", 0.2814, 0.9981, 0.2107], ["O", 0.8995, 0.4801, 0.1403], ["Tm", 0.4478, 0.0829, 0.3689], ["Tm", 0.5112, 0.3146, 0.1017], ["O", 0.5018, 0.1511, 0.9805], ["Tm", 0.737, 0.7965, 0.0365], ["O", 0.7319, 0.728, 0.2133], ["O", 0.4203, 0.6921, 0.273], ["Tm", 0.7792, 0.6451, 0.4847], ["Tm", 0.109, 0.3656, 0.8418], ["O", 0.299, 0.6783, 0.0664], ["N", 0.2116, 0.9042, 0.12], ["O", 0.0649, 0.6627, 0.1642], ["O", 0.9062, 0.4608, 0.8931], ["Tm", 0.6943, 0.986, 0.5417], ["Tm", 0.5689, 0.8046, 0.3319], ["O", 0.1564, 0.532, 0.9334], ["O", 0.2714, 0.6308, 0.6536], ["Si", 0.271, 0.619, 0.9338], ["O", 0.8315, 0.1522, 0.1447], ["Tm", 0.7296, 0.1513, 0.3113], ["Si", 0.1905, 0.7337, 0.7153], ["Tm", 0.0594, 0.8819, 0.9893], ["Si", 0.7628, 0.395, 0.4487], ["Tm", 0.8515, 0.8518, 0.3111], ["Tm", 0.0067, 0.5457, 0.305], ["O", 0.726, 0.8277, 0.4479], ["O", 0.6632, 0.7948, 0.8383], ["O", 0.8508, 0.0282, 0.4101], ["O", 0.2646, 0.2712, 0.8959], ["Tm", 0.9102, 0.0895, 0.789], ["O", 0.5027, 0.9246, 0.4764], ["O", 0.1872, 0.5921, 0.3682], ["Tm", 0.23, 0.7244, 0.2357], ["O", 0.6247, 0.5646, 0.7456], ["N", 0.2247, 0.7502, 0.864], ["O", 0.7657, 0.7194, 0.66], ["O", 0.3408, 0.078, 0.6558], ["Si", 0.9469, 0.0663, 0.135], ["O", 0.2564, 0.0036, 0.3526], ["O", 0.4746, 0.9415, 0.8273], ["O", 0.6053, 0.1373, 0.4683], ["O", 0.5315, 0.8231, 0.0494], ["Tm", 0.2071, 0.4875, 0.5238], ["O", 0.5139, 0.7401, 0.67], ["O", 0.8286, 0.4433, 0.5671], ["Tm", 0.5662, 0.0189, 0.1094], ["O", 0.0576, 0.1906, 0.7554], ["O", 0.6191, 0.3871, 0.4525], ["O", 0.251, 0.0239, 0.9001], ["O", 0.6864, 0.9846, 0.9556], ["O", 0.9128, 0.754, 0.9415]]}, "structure_after_r2scan": {"lattice_angstrom": [[11.143, 0.173, -0.593], [0.173, 11.667, 0.091], [-0.593, 0.091, 11.225]], "sites_fractional": [["O", 0.7818, 0.9501, 0.7383], ["Tm", 0.4933, 0.3031, 0.5526], ["Tm", 0.3068, 0.8699, 0.9661], ["O", 0.0457, 0.725, 0.6574], ["Si", 0.6772, 0.9269, 0.8245], ["O", 0.2254, 0.8662, 0.606], ["O", 0.7934, 0.5017, 0.3408], ["Si", 0.6481, 0.6858, 0.7335], ["O", 0.3306, 0.0408, 0.082], ["O", 0.8721, 0.1737, 0.6325], ["Tm", 0.4861, 0.5223, 0.3581], ["O", 0.6117, 0.6362, 0.4271], ["O", 0.6554, 0.6095, 0.0517], ["O", 0.8141, 0.2243, 0.8634], ["Tm", 0.1771, 0.0457, 0.6606], ["Tm", 0.957, 0.5866, 0.9846], ["O", 0.1179, 0.3058, 0.9911], ["O", 0.4171, 0.4768, 0.542], ["Tm", 0.7211, 0.1486, 0.9979], ["O", 0.9091, 0.7089, 0.3668], ["N", 0.3552, 0.5208, 0.8869], ["Tm", 0.4448, 0.1427, 0.8051], ["N", 0.6748, 0.329, 0.0238], ["Tm", 0.7118, 0.4644, 0.1532], ["N", 0.0643, 0.1488, 0.5109], ["O", 0.8285, 0.2836, 0.4079], ["O", 0.5178, 0.1768, 0.2215], ["O", 0.5386, 0.2915, 0.7408], ["O", 0.0607, 0.3945, 0.4187], ["O", 0.9544, 0.9606, 0.2163], ["Tm", 0.701, 0.3828, 0.8372], ["Tm", 0.465, 0.6065, 0.0726], ["Tm", 0.4133, 0.8893, 0.6638], ["O", 0.9994, 0.2031, 0.2144], ["O", 0.6252, 0.9946, 0.3403], ["O", 0.4046, 0.9324, 0.2728], ["O", 0.3259, 0.2651, 0.4394], ["Tm", 0.9323, 0.8163, 0.7589], ["O", 0.9369, 0.0973, 0.0256], ["Tm", 0.1387, 0.227, 0.3634], ["Tm", 0.987, 0.3225, 0.5796], ["O", 0.1503, 0.398, 0.6631], ["O", 0.0352, 0.926, 0.8859], ["O", 0.9855, 0.9788, 0.6438], ["Tm", 0.9386, 0.3145, 0.023], ["Si", 0.9394, 0.0846, 0.5467], ["N", 0.5142, 0.4538, 0.1779], ["Tm", 0.4223, 0.5706, 0.7092], ["Tm", 0.2022, 0.1419, 0.9552], ["Si", 0.2762, 0.9813, 0.2004], ["O", 0.9188, 0.4689, 0.1325], ["Tm", 0.4109, 0.0764, 0.4188], ["Tm", 0.4862, 0.2938, 0.0726], ["O", 0.5362, 0.1182, 0.9839], ["Tm", 0.6868, 0.7808, 0.0351], ["O", 0.68, 0.8325, 0.2106], ["O", 0.424, 0.6765, 0.2522], ["Tm", 0.794, 0.6466, 0.495], ["Tm", 0.2015, 0.3939, 0.8503], ["O", 0.2777, 0.6828, 0.0332], ["N", 0.1917, 0.8806, 0.1359], ["O", 0.0394, 0.6812, 0.1417], ["O", 0.877, 0.4454, 0.8927], ["Tm", 0.674, 0.9851, 0.5482], ["Tm", 0.5531, 0.8052, 0.3583], ["O", 0.1181, 0.569, 0.8937], ["O", 0.2543, 0.6347, 0.6013], ["Si", 0.2504, 0.6278, 0.8981], ["O", 0.7808, 0.1123, 0.1852], ["Tm", 0.6829, 0.1706, 0.3422], ["Si", 0.1885, 0.7424, 0.6644], ["Tm", 0.0043, 0.8639, 0.0604], ["Si", 0.7648, 0.4027, 0.4386], ["Tm", 0.8284, 0.8795, 0.3342], ["Tm", 0.9919, 0.5583, 0.2928], ["O", 0.7312, 0.8257, 0.4779], ["O", 0.6472, 0.7899, 0.8349], ["O", 0.8349, 0.0384, 0.4482], ["O", 0.3353, 0.2551, 0.9107], ["Tm", 0.9294, 0.0886, 0.8072], ["O", 0.494, 0.9144, 0.507], ["O", 0.1878, 0.5741, 0.3391], ["Tm", 0.2276, 0.7041, 0.2138], ["O", 0.6197, 0.558, 0.7789], ["N", 0.2653, 0.7443, 0.8066], ["O", 0.7772, 0.6961, 0.6848], ["O", 0.3598, 0.0779, 0.6138], ["Si", 0.9259, 0.0923, 0.1717], ["O", 0.2356, 0.0778, 0.2918], ["O", 0.5611, 0.9927, 0.7548], ["O", 0.5804, 0.1487, 0.4987], ["O", 0.4918, 0.8333, 0.0268], ["Tm", 0.2206, 0.4755, 0.5039], ["O", 0.5174, 0.7235, 0.6599], ["O", 0.8285, 0.4517, 0.5645], ["Tm", 0.5341, 0.0009, 0.1481], ["O", 0.0978, 0.1635, 0.7874], ["O", 0.62, 0.3798, 0.4356], ["O", 0.302, 0.013, 0.8343], ["O", 0.7202, 0.9587, 0.9601], ["O", 0.8793, 0.7538, 0.9444]]}, "run_times": ["r²SCAN and HSE06 on the channel's crystal in our DFT code (8 atoms): 8 s on 16 vCPUs (Intel Xeon).", "melt, quench and vibrations of the glass with PET-MAD, 6 runs (101 atoms): 1,904 to 4,899 s each on 4 vCPUs (AMD EPYC).", "r²SCAN relaxation of the glass in our DFT code, 6 runs (101 atoms): 427 to 853 s each on 16 vCPUs (Intel Xeon).", "levels of the glass in our DFT code, once with HSE06 and twice with dielectric-dependent PBE0, 6 runs (101 atoms): 303 to 418 s each on 16 vCPUs (Intel Xeon).", "melt and quench of the insulator on the channel with PET-MAD, 10 runs (278 atoms): 1,400 to 1,876 s each on 16 vCPUs (AMD EPYC).", "r²SCAN relaxation of the stack in our DFT code, 10 runs (374 atoms): 237 to 571 s each on 16 vCPUs (Intel Xeon)."]}